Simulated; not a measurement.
{"formula": "SrGeTeO6", "space_group": "P-31c", "property": "band gap", "method": {"name": "HSE06, without phonons or spin–orbit coupling, but for the values that name the coupling", "program": "dft"}, "notes": ["HSE06's band edges were sought on its k-mesh, at points where the ground state's bands lie at or near their edges, and where its own levels pointed to a narrower gap. So a place that symmetry doesn't fix is usually taken from those bands, and is only rough.", "The change that spin–orbit coupling makes to the gap is from HSE06 made self-consistent with it.", "Coordinates of k are in the reciprocal axes of the conventional cell."], "structure": {"cell": {"a": 5.079, "c": 10.883}, "sites": [["Sr", "2b", 0, 0, 0], ["Ge", "2c", "1/3", "2/3", 0.25], ["Te", "2d", "2/3", "1/3", 0.25], ["O", "12i", 0.0041, 0.3823, 0.1511]], "relaxed_in": "r²SCAN", "starting_structure": "a calculated one from the Alexandria database"}, "values": {"band_gap_eV": 5.14, "gap_type": "indirect", "valence_top_at": "near k = (0.21, 0.17, 0.32)", "conduction_bottom_at": "Γ", "least_direct_gap_eV": 5.26, "least_direct_gap_at": "Γ", "band_gap_with_spin_orbit_eV": 5.15, "least_direct_gap_with_spin_orbit_eV": 5.25}, "ground_state": {"method": "r²SCAN", "program": "dft", "energy_above_hull_meV_per_atom": 0, "band_gap_eV": 4.01, "band_gap_with_spin_orbit_eV": 4.01, "magnetic_order": "none"}, "notes_on_the_results": {"on_the_method": {"known_error": "In our tests on crystals other than halides to which it gave 4 to 6 eV, HSE06 missed 14 measured band gaps by 0.4 eV on average, nearly always too narrow, and 28 edges of absorption by as much, either way."}}, "run_times": {"this_property": ["HSE06 single point with band energies (18 atoms, 32 k-points, bands at 1 k-point): 20 s on 16 vCPUs (AMD EPYC).", "HSE06+SOC single point with band energies (18 atoms, 32 k-points, bands at 1 k-point): 1.8 min on 32 vCPUs (AMD EPYC).", "Together these used 61 vCPU-minutes."]}}